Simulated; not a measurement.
{"formula": "Ga2O3", "crystal": "β-Ga2O3", "space_group": "C2/m", "property": "how much a point defect lowers the lattice thermal conductivity", "of": {"defect": "a vacancy on Ga's site", "site": "4i (0.3412, 0, 0.1853)", "charge": -3, "unpaired_electrons": 0, "masses_amu": {"Ga": 69.7}, "1e20_per_cm3_as_percent_of_the_atoms": 0.11}, "series": ["Defects on Ga's site in β-Ga2O3, at a charge of −3, as scatterers of heat", "A vacancy on Ga's site in β-Ga2O3, at 4i (0.3412, 0, 0.1853), at each charge, as a scatterer of heat", "A vacancy on Ga's site in different crystals, at a charge of −3, as a scatterer of heat"], "method": {"programs": "VASP 6.6.1 for the forces, phono3py 4.13 for three-phonon scattering and the Boltzmann equation, FourPhonon 1.3 for four-phonon scattering, and our own scripts for the sum over the three lowest branches, isotope scattering (by Tamura's formula), relaxations, force constants and T-matrix", "steps": ["The defect was relaxed in r²SCAN from only 3 starting structures, which ended within 0.01 eV of each other, and the lowest was kept, so a lower structure may have been missed. Its charge and spin were chosen to give a closed shell, and we haven't checked that this charge is the stable one at any Fermi level.", "It was relaxed in r²SCAN in supercells of 90 and 160 sites, and from r²SCAN's structure in HSE06 and in PBEsol in 90, each at that method's own lattice constants, in a uniform background charge. Its distances and stretching constants are given for the large supercell in r²SCAN, and for the small one in the other two.", "In each of those, force constants were calculated for the first neighbours of the vacant site, and for any far-moved or spin-bearing atoms and their neighbours, by moves of ±0.02 Å, with symmetry used for equivalent atoms. In r²SCAN's small supercell that was done for the nearest 15 atoms, out to about the second neighbours, and every method takes the outer ones' part from there. HSE06 and PBEsol take the change from the small supercell to the large one from r²SCAN. Further out, to about 9 Å, the change in the force constants comes from the defect's strain and the pure crystal's third-order constants.", "Each phonon's rate of scattering is the T-matrix's, which holds to all orders for one defect in an endless crystal (after Mingo and others, 2010). It's averaged over the defect's orientations, multiplied by the concentration, and added to the phonon's other rates. A rate that is given for a frequency is a weighted mean over the phonons within about 12% of it, each scaled to it as the fourth power (or within about 20% and as the square, for the pure crystal's). So near a sharp resonance it can be far from the rate at that very frequency. Mass and bonds interfere, so their separate parts don't add up to the whole. A resonance here is a frequency at which one scattering channel's phase shift rises through an odd multiple of π/2, where that channel scatters as strongly as it can. It may be sharp or very broad, and is counted only if the shift goes on by at least 0.1π before it falls back. The shifts are found with the crystal's spectrum smoothed over about 0.2% of its highest frequency, so a resonance that needs a sharper feature of that spectrum, such as a flat band's edge, isn't counted. In 200 tests on coarser grids of frequencies and wavevectors, 96% gave the same result within 3%. In the others the lowest resonance moved by up to 60%, or was found on only one grid.", "The pure crystal was relaxed in each method, at 0 K and with no thermal expansion. HSE06's was relaxed in r²SCAN with the hybrid's change in the forces and stress added, as found in a supercell of 90 atoms.", "Its harmonic force constants come from moving each atom by ±0.02 Å, in r²SCAN in a supercell of 160 atoms. HSE06's and PBEsol's are those, plus the method's own difference from r²SCAN in 90 atoms. Each supercell has one k-point, away from Γ, and a cutoff of 420 eV. The dipoles' long-range part has VASP's Born charges in PBEsol, and the electronic permittivity in r²SCAN from our DFT code. It's multiplied by 1.05 in HSE06 and 0.91 in PBEsol, as fitted to their distant force constants.", "Its third- and fourth-order constants were fitted to the forces in small, randomly shaken supercells, in r²SCAN and in PBEsol. HSE06 has no fit of its own. It takes r²SCAN's, with the third order multiplied by 0.99, the ratio of the two methods' cubic forces in one shaken supercell.", "The conductivity is the lattice's alone, with three-phonon, four-phonon and natural isotope scattering, and is a mean over directions unless one is named. Relaxation times were summed over a mesh of 2,990 wavevectors, except in the three lowest branches, which our own script summed over 6,000 distinct ones that crowd towards Γ. There the three- and four-phonon rates are interpolated, with the three-phonon ones near Γ calculated on meshes two and four times as fine. For longer waves than were calculated, both are taken to fall as the square of the frequency. What the full solution of the Boltzmann equation adds to the relaxation times' result was taken from a mesh of 126 wavevectors, and the tunnelling between branches was added."], "known_error": "This method missed our pass mark against measurements at 300 K. For 11 impurities that give few free carriers, r²SCAN's added thermal resistivity is typically off by a factor of 1.6, either way, where the mark was 1.5. The worst three are off by 2.5 to 3, and the conductivity itself typically by 22%. Of 21 pairs of their samples that differ clearly, 15 are in the right order. A twelfth impurity gave no result. No oxide is in that check. It's much worse for dopants that give free carriers. For five in Si, 3C-SiC and GaN, the measured added resistivity is typically four times r²SCAN's, and can be far more, probably because the carriers' own scattering is left out. So these values aren't those of a crystal with that many free carriers. The change in the force constants is cut off beyond the nearest atoms, in every method alike. Against r²SCAN's own forces for a frozen sound wave, on ten dopants, that put the bonds' part of the scattering off by about 10% in the middle of the acoustic band, and by a typical factor of 1.5 (2.7 at worst) at the lowest frequencies tested, either way. Against published calculations of 12 defects, r²SCAN's added resistivity is within 40% for nine. For three shallow dopants it's about two to four times smaller than theirs, which we haven't explained."}, "results": {"r²SCAN": {"mean_conductivity_at_300_K_without_free_carriers_W_per_m_K": {"pure": 19.0, "1e17 per cm³": 19.0, "1e18 per cm³": 18.9, "1e19 per cm³": 18.2, "1e20 per cm³": 14.1, "1e21 per cm³": 7.08}, "defects_per_cm3_that_lower_it_by": {"a tenth": 2.6e+19, "half": 4.2e+20}, "with_1e20_defects_per_cm3": {"fall_at_300_K_percent": 26, "added_thermal_resistivity_at_300_K_m_K_per_kW": 18, "other_conductivities_W_per_m_K": {"along a, at 300 K": {"pure": 14.1, "with_defects": 10.6}, "along b, at 300 K": {"pure": 24.5, "with_defects": 17.2}, "across a and b, at 300 K": {"pure": 18.6, "with_defects": 14.4}, "at 200 K": {"pure": 32.5, "with_defects": 20.7}, "at 400 K": {"pure": 13.6, "with_defects": 10.9}, "at 600 K": {"pure": 8.71, "with_defects": 7.54}, "with boundaries that limit free paths to 20 nm, at 300 K": {"pure": 6.17, "with_defects": 4.88}, "with boundaries that limit free paths to 100 nm, at 300 K": {"pure": 10.2, "with_defects": 7.36}, "with boundaries that limit free paths to 1000 nm, at 300 K": {"pure": 15.0, "with_defects": 10.6}}, "below_which_half_of_the_heat_is_carried_by_relaxation_times_at_300_K": {"frequency_THz": {"pure": 2.3}, "free_path_nm": {"pure": 79}}, "mean_scattering_rates_of_phonons_at_300_K_per_ns": {"1 THz": {"by_the_defects": 1.4, "in_the_pure_crystal": 16}, "1.5 THz": {"by_the_defects": 6.8, "in_the_pure_crystal": 36}, "2 THz": {"by_the_defects": 26, "in_the_pure_crystal": 63}, "3 THz": {"by_the_defects": 120, "in_the_pure_crystal": 130}, "4 THz": {"by_the_defects": 130, "in_the_pure_crystal": 210}, "6 THz": {"by_the_defects": 150, "in_the_pure_crystal": 320}}}, "lowest_resonance": {"frequency_THz": 3.1}, "the_neighbours_of_the_empty_site": [{"to": "1 O", "distance_Å": 1.97}, {"to": "1 O", "distance_Å": 2.21}, {"to": "2 O", "distance_Å": 2.28}, {"to": "2 O", "distance_Å": 2.31}], "Ga's_neighbours_in_the_pure_crystal": [{"to": "3 O", "distance_Å": 1.95, "stretching_constant_eV_per_Å2": 6.1}, {"to": "1 O", "distance_Å": 2.01, "stretching_constant_eV_per_Å2": 3.3}, {"to": "2 O", "distance_Å": 2.08, "stretching_constant_eV_per_Å2": 1.2}]}, "HSE06": {"mean_conductivity_at_300_K_without_free_carriers_W_per_m_K": {"pure": 16.4, "1e17 per cm³": 16.4, "1e18 per cm³": 16.4, "1e19 per cm³": 15.8, "1e20 per cm³": 12.7, "1e21 per cm³": 6.7}, "defects_per_cm3_that_lower_it_by": {"a tenth": 3.2e+19, "half": 5.3e+20}, "with_1e20_defects_per_cm3": {"fall_at_300_K_percent": 23, "added_thermal_resistivity_at_300_K_m_K_per_kW": 18, "other_conductivities_W_per_m_K": {"along a, at 300 K": {"pure": 12.1, "with_defects": 9.57}, "along b, at 300 K": {"pure": 20.9, "with_defects": 15.4}, "across a and b, at 300 K": {"pure": 16.3, "with_defects": 13.1}, "at 200 K": {"pure": 27.7, "with_defects": 18.6}, "at 400 K": {"pure": 11.8, "with_defects": 9.74}, "at 600 K": {"pure": 7.61, "with_defects": 6.75}, "with boundaries that limit free paths to 20 nm, at 300 K": {"pure": 5.65, "with_defects": 4.59}, "with boundaries that limit free paths to 100 nm, at 300 K": {"pure": 9.04, "with_defects": 6.82}, "with boundaries that limit free paths to 1000 nm, at 300 K": {"pure": 13.1, "with_defects": 9.66}}, "below_which_half_of_the_heat_is_carried_by_relaxation_times_at_300_K": {"frequency_THz": {"pure": 2.2}, "free_path_nm": {"pure": 74}}, "mean_scattering_rates_of_phonons_at_300_K_per_ns": {"1 THz": {"by_the_defects": 1.2, "in_the_pure_crystal": 21}, "1.5 THz": {"by_the_defects": 5.9, "in_the_pure_crystal": 47}, "2 THz": {"by_the_defects": 25, "in_the_pure_crystal": 82}, "3 THz": {"by_the_defects": 120, "in_the_pure_crystal": 160}, "4 THz": {"by_the_defects": 130, "in_the_pure_crystal": 280}, "6 THz": {"by_the_defects": 150, "in_the_pure_crystal": 380}}}, "lowest_resonance": {"frequency_THz": 3.2}, "the_neighbours_of_the_empty_site": [{"to": "1 O", "distance_Å": 2.02}, {"to": "1 O", "distance_Å": 2.23}, {"to": "2 O", "distance_Å": 2.25}, {"to": "2 O", "distance_Å": 2.31}], "Ga's_neighbours_in_the_pure_crystal": [{"to": "2 O", "distance_Å": 1.94, "stretching_constant_eV_per_Å2": 5.8}, {"to": "1 O", "distance_Å": 1.94, "stretching_constant_eV_per_Å2": 5.4}, {"to": "1 O", "distance_Å": 2.01, "stretching_constant_eV_per_Å2": 3.1}, {"to": "2 O", "distance_Å": 2.08, "stretching_constant_eV_per_Å2": 0.8}]}, "PBEsol": {"mean_conductivity_at_300_K_without_free_carriers_W_per_m_K": {"pure": 17.2, "1e17 per cm³": 17.2, "1e18 per cm³": 17.1, "1e19 per cm³": 16.5, "1e20 per cm³": 12.9, "1e21 per cm³": 6.51}, "defects_per_cm3_that_lower_it_by": {"a tenth": 2.8e+19, "half": 4.4e+20}, "with_1e20_defects_per_cm3": {"fall_at_300_K_percent": 25, "added_thermal_resistivity_at_300_K_m_K_per_kW": 19, "other_conductivities_W_per_m_K": {"along a, at 300 K": {"pure": 12.5, "with_defects": 9.53}, "along b, at 300 K": {"pure": 22.4, "with_defects": 16.0}, "across a and b, at 300 K": {"pure": 16.8, "with_defects": 13.2}, "at 200 K": {"pure": 29.1, "with_defects": 18.8}, "at 400 K": {"pure": 12.3, "with_defects": 9.96}, "at 600 K": {"pure": 7.93, "with_defects": 6.91}, "with boundaries that limit free paths to 20 nm, at 300 K": {"pure": 5.83, "with_defects": 4.64}, "with boundaries that limit free paths to 100 nm, at 300 K": {"pure": 9.48, "with_defects": 6.95}, "with boundaries that limit free paths to 1000 nm, at 300 K": {"pure": 13.8, "with_defects": 9.87}}, "below_which_half_of_the_heat_is_carried_by_relaxation_times_at_300_K": {"frequency_THz": {"pure": 2.2}, "free_path_nm": {"pure": 72}}, "mean_scattering_rates_of_phonons_at_300_K_per_ns": {"1 THz": {"by_the_defects": 1.6, "in_the_pure_crystal": 18}, "1.5 THz": {"by_the_defects": 7.9, "in_the_pure_crystal": 40}, "2 THz": {"by_the_defects": 32, "in_the_pure_crystal": 70}, "3 THz": {"by_the_defects": 130, "in_the_pure_crystal": 140}, "4 THz": {"by_the_defects": 130, "in_the_pure_crystal": 230}, "6 THz": {"by_the_defects": 160, "in_the_pure_crystal": 350}}}, "lowest_resonance": {"frequency_THz": 3.0}, "the_neighbours_of_the_empty_site": [{"to": "1 O", "distance_Å": 1.98}, {"to": "1 O", "distance_Å": 2.23}, {"to": "2 O", "distance_Å": 2.25}, {"to": "2 O", "distance_Å": 2.29}], "Ga's_neighbours_in_the_pure_crystal": [{"to": "3 O", "distance_Å": 1.95, "stretching_constant_eV_per_Å2": 5.7}, {"to": "1 O", "distance_Å": 2.02, "stretching_constant_eV_per_Å2": 3.2}, {"to": "2 O", "distance_Å": 2.08, "stretching_constant_eV_per_Å2": 1.2}]}}, "agreement": "At 300 K, 1e20 of these defects per cm³ lower the mean conductivity by 26% in r²SCAN, 23% in HSE06 and 25% in PBEsol. So the methods agree closely on the added resistivity, whose largest value is 1.08 times the smallest. The lowest resonance is at 3.1 THz in r²SCAN, 3.2 THz in HSE06 and 3.0 THz in PBEsol.", "structure": {"host": {"cell_in_Å": {"r²SCAN": {"a": 12.276, "b": 3.047, "c": 5.822, "β": 103.8}, "HSE06": {"a": 12.285, "b": 3.042, "c": 5.807, "β": 103.736}, "PBEsol": {"a": 12.273, "b": 3.049, "c": 5.811, "β": 103.733}}, "sites_in_r²SCAN": [["Ga", "4i", 0.0907, 0.0, 0.295], ["Ga", "4i", 0.3412, 0.0, 0.1853], ["O", "4i", 0.1647, 0.0, 0.6094], ["O", "4i", 0.1733, 0.0, 0.0629], ["O", "4i", 0.4963, 0.0, 0.7561]], "starting_structure": "a measured one from the Crystallography Open Database"}, "nearby_atoms_in_r²SCAN_in_Å_from_the_empty_site_with_x_along_a_and_y_in_the_plane_of_a_and_b": [["O", 1.93, 0.0, 0.36], ["O", -2.04, 0.0, -0.87], ["O", -0.68, -1.76, 1.28], ["O", -0.68, 1.76, 1.28], ["O", 0.14, -1.75, -1.5], ["O", 0.14, 1.75, -1.5], ["Ga", -0.03, 2.95, 0.02], ["Ga", -0.03, -2.95, 0.02], ["Ga", -1.67, -1.49, -2.05], ["Ga", -1.67, 1.49, -2.05], ["Ga", -3.06, 0.0, 0.61], ["Ga", 0.08, -1.52, 2.87], ["Ga", 0.08, 1.52, 2.87], ["Ga", 2.87, -1.48, 0.63], ["Ga", 2.87, 1.48, 0.63], ["O", 1.08, 0.0, 3.22]]}, "notes": {"on all the methods": ["These values are for this defect alone, spread at random, with no clusters or precipitates. The higher concentrations may be far more than the crystal can dissolve.", "A charged defect comes with free carriers or with other defects that balance its charge, and their own scattering is left out, as is any heat that carriers conduct. For a shallow dopant, the free carriers can scatter more than the dopant does.", "The charge's pull on the ions is included only within the supercell. In 16 tests in r²SCAN, carrying it on to 11 Å by Coulomb's law typically raised the added resistivity by about 10% (from −4 to +21%), so it's probably a little low here, unless other charges screen that pull. The rates at the lowest frequencies typically rose by half, and at most nearly threefold, while some others fell. In 56 more tests it moved the lowest resonance by over 10% in about a tenth, and at most by a factor of two.", "Spin–orbit coupling is left out.", "In r²SCAN, the added resistivity at 1e20 per cm³ changes by 3.6% without the finest mesh of wavevectors, by relaxation times, and by 8.3% if the second neighbours' own force constants come from the strain alone.", "One of the pure crystal's shear moduli can be found from its long waves in two ways, which elasticity requires to agree. As speeds of sound, they differ by 8% in r²SCAN, probably from errors in the supercell's most distant force constants. ", "The pure crystal's own force constants and scattering rates were calculated once beforehand, in 1,291 core-hours, which the runs below leave out.", "VASP prints its BRMIX warning once in a charged cell's first, rough run, since that starts from neutral atoms' density. That one is harmless."]}, "run_times": ["r²SCAN relaxation in VASP, 6 runs (89 atoms): 298 to 2,089 s each on 16 vCPUs (AMD EPYC, Intel Xeon).", "r²SCAN force constants in VASP, 5 runs (89 atoms): 917 to 1,891 s each on 16 vCPUs (AMD EPYC, Intel Xeon).", "the change in the force constants, and the supercell's stability, 4 runs: 1 to 2 s each on 4 vCPUs (AMD EPYC, Intel Xeon).", "r²SCAN relaxation in VASP, 2 runs (159 atoms): 452 to 1,546 s each on 32 vCPUs (Intel Xeon).", "r²SCAN force constants in VASP, 6 runs (159 atoms): 1,815 to 3,307 s each on 32 vCPUs (AMD EPYC, Intel Xeon).", "the T-matrix, and the Boltzmann equation in phono3py, 3 runs: 122 to 151 s each on 16 vCPUs (AMD EPYC, Intel Xeon).", "the scattering's phase shifts, for any resonances, 3 runs: 49 to 66 s each on 16 vCPUs (AMD EPYC).", "HSE06 relaxation in VASP, 2 runs (89 atoms): 562 to 1,714 s each on 32 vCPUs (AMD EPYC).", "HSE06 force constants in VASP, 6 runs (89 atoms): 2,928 to 3,671 s each on 32 vCPUs (AMD EPYC).", "PBEsol relaxation in VASP (89 atoms): 267 s on 16 vCPUs (Intel Xeon).", "PBEsol force constants in VASP (89 atoms): 3,036 s on 16 vCPUs (AMD EPYC)."]}